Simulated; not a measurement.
{"formula": "Cs2HgSn3S8", "space_group": "P2_12_12_1", "property": "relaxed structure and ground state", "method": {"name": "optB88-vdW", "program": "VASP 6.6.1", "in_general": "The crystal is relaxed with density functional theory in VASP, a plane-wave PAW code, using optB88-vdW, a nonlocal van der Waals functional, with spin. DFT starts from a learned potential's guess (PET-MAD or PET-OMat) where that lies near the starting structure, and from the starting structure too where the guess goes far. A few collinear magnetic orders are tried wherever a moment survives, and the relaxation keeps the starting symmetry unless such an order lowers it. All this is at 0 K, for perfectly ordered crystals, without zero-point energy, spin–orbit coupling or a Hubbard U. VASP gives the energies, forces and stresses, and our own optimiser moves the atoms and the cell, with the stress corrected for the finite cutoff."}, "structure": {"cell": {"a": 7.72, "b": 12.23, "c": 18.148}, "sites": [["Cs", "4a", 0.2355, 0.1839, 0.1607], ["Cs", "4a", 0.2491, 0.1284, 0.5505], ["Hg", "4a", 0.0223, 0.997, 0.3485], ["Sn", "4a", 0.0136, 0.4778, 0.6531], ["Sn", "4a", 0.2308, 0.422, 0.9842], ["Sn", "4a", 0.2383, 0.4468, 0.3225], ["S", "4a", 0.0096, 0.1027, 0.7386], ["S", "4a", 0.0005, 0.6152, 0.5518], ["S", "4a", 0.0248, 0.8794, 0.2278], ["S", "4a", 0.0357, 0.8667, 0.461], ["S", "4a", 0.2323, 0.8597, 0.8531], ["S", "4a", 0.2336, 0.6324, 0.161], ["S", "4a", 0.2336, 0.6185, 0.9515], ["S", "4a", 0.2431, 0.6432, 0.3566]], "relaxed_in": "optB88-vdW", "starting_structure": "a measured one from the Crystallography Open Database", "before_relaxation": {"space_group": "P2_12_12_1", "cell": {"a": 7.667, "b": 12.341, "c": 17.901}, "sites": [["Cs", "4a", 0.2379, 0.1837, 0.1593], ["Cs", "4a", 0.2458, 0.1368, 0.5541], ["Hg", "4a", 0.0301, 0.9951, 0.3503], ["Sn", "4a", 0.0148, 0.4811, 0.6516], ["Sn", "4a", 0.231, 0.4269, 0.9842], ["Sn", "4a", 0.2344, 0.4534, 0.3196], ["S", "4a", 0.0041, 0.0988, 0.7388], ["S", "4a", 0.0041, 0.6121, 0.5509], ["S", "4a", 0.0246, 0.8854, 0.2294], ["S", "4a", 0.0326, 0.871, 0.4628], ["S", "4a", 0.2288, 0.8666, 0.854], ["S", "4a", 0.231, 0.6222, 0.1593], ["S", "4a", 0.2383, 0.6161, 0.9473], ["S", "4a", 0.2402, 0.6425, 0.3586]]}}, "values": {"volume_Å3_per_atom": 30.6, "density_g_per_cm3": 4.18, "formation_energy_eV_per_atom": -0.678, "band_gap_eV": 1.41, "least_direct_gap_eV": 1.41, "magnetic_order": "none"}, "measured": ["Measured at an unlisted temperature: a = 7.667 Å, b = 12.341 Å and c = 17.901 Å (Morris et al., Chemistry of Materials, 2013; COD 4001814). The relaxed volume is 1.2% larger. In the measured cell, the relaxed fractional coordinates put every atom within 0.14 Å of its measured place."], "notes_on_the_results": {"notes": ["Relaxed Cs₂HgSn₃S₈: space group P2_12_12_1, 56 atoms in the primitive cell, 30.60 Å³ per atom, 4.18 g/cm³", "Neighbours: Cs1 has 11 S at 3.54 to 4.35 Å, 1 Cs at 4.31 Å, 2 Hg at 4.32 and 4.42 Å and 4 Sn at 4.33 to 4.57 Å [1 more S at 4.90 Å]. Cs2 has 9 S at 3.55 to 4.01 Å. Hg has 4 S (2 at 2.58, 1 at 2.59 and 1 at 2.62 Å) [HgS₄ tetrahedron, angles 97 to 119°]. Sn1, Sn2 and Sn3 have 4 S at 2.37 to 2.50 Å [SnS₄ tetrahedron, angles 94 to 118°]. S1, S2 and S7 have 2 Sn at 2.45 to 2.50 Å (85 to 102° apart) and 3 Cs at 3.58 to 4.35 Å. S3 has 1 Sn at 2.37 Å, 1 Hg at 2.62 Å (Sn–S–Hg 97°) and 3 Cs (1 at 3.66, 1 at 3.72 and 1 at 4.24 Å). S4 has 1 Sn at 2.38 Å, 1 Hg at 2.59 Å (Sn–S–Hg 97°) and 3 Cs (1 at 3.78, 1 at 3.95 and 1 at 4.08 Å). S5 has 1 Sn at 2.39 Å, 1 Hg at 2.58 Å (Sn–S–Hg 100°) and 2 Cs at 3.54 and 3.59 Å. S6 has 1 Sn at 2.38 Å, 1 Hg at 2.58 Å (Sn–S–Hg 105°) and 1 Cs at 3.55 Å. S8 has 2 Sn at 2.46 and 2.48 Å (86° apart) and 2 Cs at 3.74 and 4.07 Å. The shortest Sn–Sn distance is 3.35 Å and Hg–Sn 3.72 Å.", "Formation energy: −0.678 eV per atom, from bcc Cs (space group Im-3m), β-Hg (space group I4/mmm; optB88-vdW puts this form 26 meV per atom lower than α-Hg), grey Sn (space group Fd-3m) and orthorhombic S₈ (space group Fddd).", "Magnetism: no moments survive from a start with parallel spins.", "Band gap (optB88-vdW): 1.41 eV, direct, at Γ."]}, "run_times": {"this_calculation": ["The learned potential PET-MAD, first guess at the structure, which DFT may not use (56 atoms): 11 s on 4 vCPUs (Intel Xeon).", "VASP, optB88-vdW single point, 2 runs (56 atoms): 16 min (4 k-points, spin-polarised, light settings) and 35 min (12 k-points) on 32 vCPUs.", "The learned potential PET-OMat, finite-difference Hessian to precondition DFT's relaxation (56 atoms): 15 s on 4 vCPUs (Intel Xeon).", "VASP, optB88-vdW relaxation (56 atoms, 4 k-points, 6 steps): 89 min on 32 vCPUs (Intel Xeon).", "VASP, optB88-vdW single point with band energies (56 atoms, 8 k-points, bands at 39 k-points): 99 min on 32 vCPUs (AMD EPYC).", "Together these used 127 vCPU-hours."]}}